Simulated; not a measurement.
{"step": "Hf(N(CH3)2)2N* → Hf(N(CH3)2)2* + N*", "face": "HfN(100)", "about": "Part of a network of reactions for the thermal atomic layer deposition of HfN on itself. The slab was cut from the crystal at rev-vdW-DF2's lattice (a = 4.529 Å), and is 6.9 Å thick, with its lowest 50% of atoms held and Hf and N outermost. In rev-vdW-DF2 it had the lowest surface energy of 6 endings with the film's own formula, of 6 low-index faces that aren't polar, each in its smallest cell. In rev-vdW-DF2's tests of this slab with Cl, CO and an adatom, a finer k-mesh than the energies' moved an energy of adsorption by up to 0.02 eV (1.1%), a wider cell (where the site was the same) by 0.01 eV (0.6%), and more held layers by 0.07 eV (3.0%), where the percentages are of those energies' mean size. Its low work function can bring the program's warning of density in the vacuum, but 7.5 Å more vacuum moved the energies of NH₃, NH₂ and Br by at most 0.001 eV (0.1% of their binding). Vibrations are taken on a rigid slab, so by the reduced mass the stretch of a bond to one of its N, other than H's, can be a quarter or more too low.", "method": "Plane-wave PAW DFT in our DFT code. rev-vdW-DF2 made the structures and vibrations, from starts that learned potentials proposed, and r²SCAN+rVV10, optB88-vdW and RPBE are single points on those structures. optB88-vdW is close kin to rev-vdW-DF2, so their agreement shows little, and RPBE has no dispersion, so it binds large fragments too weakly. A star marks what is adsorbed. Each fragment is alone in its cell on a clean face, where a film that grows is crowded and rough. Energies are electronic, with no zero-point energy unless they say so. The slab is Hf40N40, with its lowest 40 atoms held, in a cell of 1.03 nm² by 25 Å, with a dipole correction. Its k-mesh is 2×2 shifted for structures and 3×3 for energies, which are extrapolated from a Gaussian smearing of 0.2 eV. Each energy had a search for lower electronic states. rev-vdW-DF2's also tested for a magnet, and the other methods have spin only where it found one. Wavenumbers are with the slab held still, so by the reduced mass the stretch of a bond to one of its atoms is too low, by up to about half where that atom is much the lighter. Reactants and products are each at their lowest found, and apart, from runs that aren't among those timed here. Atoms count as bonded within 1.22 times the sum of their covalent radii plus 0.1 Å, and hollows of different stacking aren't told apart.", "search": "The learned potential PET-MAD began 18 scans and 40 guesses with the bonds half made, and refined the lowest, which it also tried at 24 other places. Another learned potential climbed from 32 copies of the lowest tops. DFT tried 3 of the lowest paths, and a lower one may exist. Moves between sites and conformers are taken to be faster than the step. One calculator jumped between all these structures, which is the likely cause of any warning on its trajectory's energy.", "known_errors": ["Against 15 barriers of small molecules on Ru, Rh, Ir and NiAl, derived from measurements (three are those of functionals that match molecular beams, one of them RPBE), the mean absolute error was 0.41 eV (46% of the mean size) in rev-vdW-DF2, 0.50 (55%) in r²SCAN+rVV10, 0.35 (39%) in optB88-vdW and 0.16 (18%) in RPBE. On average rev-vdW-DF2 put the 7 from the gas 0.56 eV (77%) too low, the 5 splittings on the surface 0.29 eV (31%) too low and the 3 recombinations 0.28 eV (22%) too high. In rev-vdW-DF2, 29 differences between them of over 0.2 eV (0.87 on average) were 58% off, and 86% had the right sign. So rev-vdW-DF2 missed our pass mark (0.2 eV and 25%, with differences under 50% off and 85% right in sign). RPBE met it. Trends between faces are barely tested. No measured case had a halogen, a precursor or a large ligand, or was on Mo or a silicide.", "In all 26 whole reactions that were checked against tabulated enthalpies (of metal halides, carbonyls and RuO₄), all four methods put the way from the gaseous precursor to the film too far uphill, by a mean 1.6 to 1.9 eV a molecule (47% to 57% of the mean size). Their spread doesn't show this error, and how it's shared among the steps is unknown.", "A random 162 steps were searched again on PET-MAD alone, about three times as hard and from another seed. In rev-vdW-DF2 its top was over 0.1 eV lower (about 14% of a typical barrier) in 24, and that much higher in 11. Only 10 of the lower ones were converged saddles that lead to the products, and those were at most 0.5 eV lower.", "As a test of the program alone, VASP made r²SCAN+rVV10 single points on the same structures for 1099 steps of smaller fragments without spin. Its barriers differed from our DFT code's by a mean 0.004 eV (0.6% of their mean size), and by at most 0.03."], "outcome": "The top is a saddle that was converged on DFT's forces, with a negative curvature along its mode. DFT relaxations from its two sides gave the structures before and after it. Those could stop at 0.05 eV/Å, so either may be a shelf and no true minimum.", "top_above_the_reactants_eV": {"rev-vdW-DF2": 3.13, "r²SCAN+rVV10": 3.23, "optB88-vdW": 3.09, "RPBE": 3.15, "range": "0.14 eV, 4% of their mean size (0.14 eV without RPBE)"}, "reaction_energy_eV": {"rev-vdW-DF2": 2.59, "r²SCAN+rVV10": 2.53, "optB88-vdW": 2.5, "RPBE": 2.49, "range": "0.10 eV, 4% of their mean size (0.09 eV without RPBE)", "signs": "agree"}, "rates": {"about": "By transition-state theory, at kT/h over the highest in free energy of the top and the two sides, with no tunnelling, diffusion or count of equivalent paths. Where two fragments meet, a constant is per site, and is to be multiplied by both coverages. The adsorbate's atoms vibrate harmonically on a rigid slab, with imaginary modes and those under 50 cm⁻¹ raised to that, which understates the entropy of what is loosely bound.", "°C": [200, 300, 400], "forward": {"rev-vdW-DF2_zero_point_change_to_the_top_eV": -0.06, "rev-vdW-DF2_prefactor_over_the_top_at_300_°C_per_s": "2.1e+13", "log10_rate_constant_per_s": {"rev-vdW-DF2": [-19.4, -13.7, -9.6], "r²SCAN+rVV10": [-20.6, -14.6, -10.4], "optB88-vdW": [-19.0, -13.3, -9.3], "RPBE": [-19.7, -13.9, -9.8], "range": [1.6, 1.3, 1.1], "range_without_RPBE": [1.6, 1.3, 1.1]}}, "backward": {"rev-vdW-DF2_zero_point_change_to_the_top_eV": -0.02, "rev-vdW-DF2_prefactor_over_the_top_at_300_°C_per_s": "5.8e+12", "log10_rate_constant_per_s": {"rev-vdW-DF2": [7.2, 8.2, 8.9], "r²SCAN+rVV10": [5.5, 6.8, 7.7], "optB88-vdW": [6.8, 7.9, 8.6], "RPBE": [5.9, 7.2, 8.0], "range": [1.7, 1.4, 1.2], "range_without_RPBE": [1.7, 1.4, 1.2]}}}, "in_rev-vdW-DF2": {"apart": {"Hf(N(CH3)2)2N*": "Hf to 4 Hf and 1 N; N to 1 Hf (×3)", "Hf(N(CH3)2)2*": "Hf to 4 Hf and 1 N; N to 1 Hf (×2)", "N*": "N to 2 Hf"}, "along_the_path": {"before": {"eV_against_the_top_on_the_structures_mesh": -3.1, "parting_Hf1–N20_Å": 1.88, "bonded": "Hf to 4 Hf and 1 N; N to 1 Hf (×3)"}, "top": {"eV_against_the_top_on_the_structures_mesh": 0.0, "parting_Hf1–N20_Å": 2.81, "bonded": "Hf to 4 Hf and 1 N; N to 1 Hf (×2); N to 2 Hf"}, "after": {"eV_against_the_top_on_the_structures_mesh": -0.57, "parting_Hf1–N20_Å": 3.89, "bonded": "Hf to 4 Hf and 1 N; N to 1 Hf (×2); N to 2 Hf"}}, "at_the_top": {"bonds_to_the_slab_Å": {"Hf1–N(s)": [2.08], "Hf1–Hf(s)": [2.9, 3.07, 3.18, 3.35], "N6–Hf(s)": [2.38], "N15–Hf(s)": [2.38], "N20–Hf(s)": [1.98, 2.28]}, "own_bonds_Å": {"Hf1–N6": 2.23, "C2–N6": 1.48, "N6–C7": 1.47, "Hf1–N15": 2.23, "C11–N15": 1.48, "N15–C16": 1.48, "Hf1–N20": 2.81}, "bader_charge_e": -1.33, "bader_charges_e": {"Hf1": 1.53, "C2": 0.26, "N6": -1.22, "C7": 0.3, "C11": 0.29, "N15": -1.23, "C16": 0.3, "N20": -1.4}, "work_function_eV": {"clean": 2.87, "with_it": 2.95}, "d_band_centre_of_the_bonded_atoms_when_clean_eV": 1.44, "largest_move_of_a_slab_atom_Å": 0.44, "wavenumbers_cm-1": "223i 66 78 83 104 120 144 149 158 163 213 233 244 253 257 263 272 278 314 361 373 473 485 598 884 897 1017 1021 1063 1069 1089 1091 1111 1117 1197 1202 1357 1370 1381 1395 1412 1412 1426 1431 1436 1440 1448 1450 2768 2776 2823 2833 2880 2885 2886 2894 2956 2984 2996 3006", "structure_Å": "Hf1 0.00 0.00 2.06; C2 -2.33 2.13 2.82; H3 -3.33 2.49 2.49; H4 -1.52 2.80 2.47; H5 -2.34 2.16 3.93; N6 -2.08 0.76 2.33; C7 -3.10 -0.11 2.91; H8 -4.12 0.20 2.59; H9 -2.94 -1.15 2.61; H10 -3.10 -0.05 4.02; C11 2.94 -0.39 3.02; H12 2.81 -0.31 4.12; H13 2.97 0.63 2.60; H14 3.93 -0.87 2.85; N15 1.86 -1.18 2.40; C16 1.82 -2.49 3.06; H17 2.78 -3.04 2.90; H18 1.70 -2.39 4.16; H19 1.00 -3.10 2.67; N20 0.50 2.73 1.63; Hf(s) 2.06 -1.33 0.04; Hf(s) -1.04 -2.45 0.02; Hf(s) 1.09 1.75 0.01; Hf(s) -2.12 0.67 -0.05; N(s) -0.01 -0.30 0.00; Hf(s) 0.05 4.46 0.22"}}, "run_times": ["a search for a fragment's poses with the learned potential PET-MAD (100 atoms): 471 s on 16 vCPUs (Intel Xeon).", "a search for a step's saddles with the learned potential PET-MAD (100 atoms): 885 s on 16 vCPUs (AMD EPYC).", "rev-vdW-DF2 search for a saddle and its ends in our DFT code, with the learned potential PET-MAD choosing the steps, 2 runs (100 atoms): 623 to 4,020 s each on 16 vCPUs (AMD EPYC, Intel Xeon).", "rev-vdW-DF2 relaxation of a slab in our DFT code (80 atoms): 41 s on 16 vCPUs (AMD EPYC).", "rev-vdW-DF2 single point on a slab in our DFT code, with a search for lower electronic states, 3 runs (80 to 100 atoms): 50 to 1,644 s each on 16 vCPUs (AMD EPYC, Intel Xeon).", "r²SCAN+rVV10 single point on a slab in our DFT code, with a search for lower electronic states, 2 runs (80 to 100 atoms): 185 to 301 s each on 16 vCPUs (AMD EPYC).", "optB88-vdW single point on a slab in our DFT code, with a search for lower electronic states, 2 runs (80 to 100 atoms): 68 to 94 s each on 16 vCPUs (AMD EPYC).", "RPBE single point on a slab in our DFT code, with a search for lower electronic states, 2 runs (80 to 100 atoms): 60 to 86 s each on 16 vCPUs (AMD EPYC, Intel Xeon).", "searches for saddles and their ends with a learned potential, and not DFT (100 atoms): 21 s on one shared H100.", "rev-vdW-DF2 force constants of an adsorbate by finite differences in our DFT code, 4 runs (100 atoms): 1,179 to 1,996 s each on 16 vCPUs (AMD EPYC, Intel Xeon)."]}